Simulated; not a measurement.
{"formula": "Y2FeZn", "space_group": "P4/mmm", "property": "Bader charges", "method": {"name": "r²SCAN, with Bader's analysis of the density", "program": "our DFT code", "known_error": "In our tests on over 100 crystals, our DFT code's and VASP's mean charges of an element differed by 0.01 e in the median, and by about 0.3 e at most, in perchlorates, where our DFT code's match a calculation with all the electrons."}, "notes": ["A Bader charge is not an oxidation state: in a salt it's usually smaller, and in an alloy it also counts how the atoms share the space.", "Our own script averages the atoms' charges, and gives any maximum of the density on a bond between two like atoms of a non-metal or metalloid to those atoms.", "Electrons between the atoms, as in an electride, count as an atom's unless the density has a maximum there.", "The remaining notes are on the crystal's structure and ground state.", "r²SCAN puts the magnetic metals Cr, Fe and Co too low in energy beside many of their compounds, so one that has been made can seem unstable, most of all where that element is among its competing phases.", "r²SCAN can give a metal moments that are too large, or that the real one lacks, and can choose the wrong order."], "caution": "The crystal's structure or ground state is in some doubt; see the notes after the results.", "values": {"mean_charges_e": {"Y": 1.41, "Fe": -1.49, "Zn": -1.33}, "mean_basin_volumes_Å3": {"Y": 17.4, "Fe": 26.4, "Zn": 26.8}}, "structure": {"cell": {"a": 3.491, "c": 7.212}, "sites": [["Y", "2g", 0, 0, 0.2423], ["Fe", "1c", 0.5, 0.5, 0], ["Zn", "1d", 0.5, 0.5, 0.5]], "relaxed_in": "r²SCAN", "starting_structure": "a guess, made by putting other elements into a structure that a learned potential had relaxed, and scaling its cell"}, "ground_state": {"method": "r²SCAN", "program": "our DFT code", "energy_above_hull_meV_per_atom": 139, "magnetic_order": "ferromagnetic", "kind_of_order_is_decided_in_this_method": false}, "notes_on_the_results": {"notes": ["The remaining notes are on the crystal's structure and ground state.", "The magnetic order is undecided, since the lowest states are too close to rank with confidence."]}, "run_times": {"this_property": ["Our DFT code, r²SCAN single point with Bader charges (4 atoms, 3,136 k-points, spin-polarised): 2.4 min on 16 vCPUs (AMD EPYC)."]}}